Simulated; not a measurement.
{"material": "PtCoO₂ on 6H-SiC(000-1)", "family": "contacts to silicon carbide", "design": {"semiconductor": "6H-SiC", "face": "(000-1)", "contact": "PtCoO2"}, "name": "PtCoO₂ on 6H-SiC(000-1)", "semiconductor": "6H-SiC", "semiconductor_face": "(000-1)", "contact": "PtCoO2", "contact_structure": "delafossite", "contact_space_group": "R-3m", "spin": "none, so any magnetic order is left out", "terminating_element": null, "segregated_element": null, "method": "Periodic cells of alternating semiconductor and contact, each with two interfaces and its own orientation of the contact, which takes the strain. The learned potential PET-MAD chose each cell's endings and arrangement. Our DFT code then relaxed all but the semiconductor's middle in r²SCAN (PAW, 480 eV). A barrier joins r²SCAN's Fermi level to the bulk's HSE06 band edges through the electrostatic potential in that middle, with spin–orbit coupling in the valence edge. It is the named face's, and the interface energy is the mean of that face's and the opposite one's. The interface energy is against the bulk semiconductor and the strained contact, whose strain energy is the learned potential's, at the chemical potentials given, and against the pure element for any added atoms. A relaxation has settled once its forces are under 0.12 eV/Å and the next step promises under 0.03 eV, or once they are under 0.35 eV/Å and two steps have gained under 0.03 eV.", "check_against_measurements": {"summary": "This method failed its comparison with measurements on such contacts. Against 8 published barriers of cleanly laid or reacted contacts on bare 6H-SiC, it was 0.39 eV off (root mean square), and 0.18 eV too high on average. Seven more, on oxygen-covered 3C-SiC, were 0.71 eV too low. Over all 15, the difference between two contacts was 0.51 eV off, which is worse than the 0.41 eV of predicting none, and had the right sign in only 12 of 23 pairs that differ by 0.2 eV or more. Most compounds, and interface energies, are unchecked. The calculated gaps are 0.11 to 0.14 eV under the measured ones in Hara's thesis (Kyoto University). So these values are this method's, and aren't known to be a real contact's.", "properties": {}}, "notes": ["a negative interface energy may mean that the two crystals gain by reacting, or may come from a free chemical potential's being put in the middle of its range. The barrier is that of the arrangements found, and another search could give a different one", "on this polar face the barrier is rough, as the potential's slope in the semiconductor's middle is followed in a straight line to the face", "every interface is clean and at 0 K; the search lets the outer 3 to 4 Å of each crystal mix, which for a reactive metal can take up most or all of the contact, as that may be only 11 Å thick", "the search is short and can miss the lowest arrangement, and the barriers have no image lowering or band bending", "the k-mesh is shifted to leave out the zone's centre, so states at a band's very edge aren't sampled; a negative barrier means that the Fermi level lies in the band, and its size is rough", "VASP supplied the band edges' small steps from the k-mesh to the true extrema, and the spin–orbit shift", "the search could add or remove outer atoms, so the element that meets the contact needn't be the one that usually ends this face"], "electron_barrier_eV": 1.81, "hole_barrier_eV": 1.1, "hse06_band_gap_eV": 2.91, "interface_energy_J_per_m2": -4.48, "values_are": "means over the cells", "cells_without_a_result": 0, "barrier_standard_error_eV": 0.27, "barrier_standard_error_is": "from the 0.27 eV by which such a contact's cells usually scatter", "chemical_potentials_against_the_elements_eV": {"Si": -0.36, "C": -0.36, "Pt": -1.44, "Co": -1.44, "O": -0.72}, "cells": [{"contact_face": "(0001)", "contact_strains_percent": [-5.6, -5.6], "area_angstrom2": 24.6, "formula": "C24Co11O23Pt8Si28", "electron_barrier_eV": 1.81, "hole_barrier_eV": 1.1, "interface_energy_J_per_m2": -4.48, "rough_electron_barrier_at_the_opposite_face_eV": 1.69, "k_mesh": [6, 6, 1], "largest_force_eV_per_angstrom": 0.093, "relaxation_settled": true, "thickest_mixed_layer_angstrom": 1.3, "contact_atoms": 42, "contact_atoms_over_3.6_angstrom_from_the_semiconductors": 21, "structure_from_the_learned_potential": {"lattice_angstrom": [[4.615, 2.664, 0.0], [-4.615, 2.664, 0.0], [0.932, 0.373, 39.826]], "species": ["Co", "Co", "Co", "Co", "O", "O", "O", "O", "Si", "O", "O", "O", "Si", "Si", "Si", "C", "C", "C", "Si", "Si", "Si", "C", "C", "C", "Si", "Si", "Si", "C", "C", "C", "Si", "Si", "Si", "C", "C", "C", "Si", "Si", "Si", "C", "C", "C", "Si", "Si", "Si", "C", "C", "C", "Si", "Si", "Si", "C", "C", "C", "Si", "Si", "Si", "C", "C", "C", "Si", "Si", "O", "O", "O", "O", "Si", "O", "O", "O", "O", "Co", "Co", "Co", "Pt", "Pt", "Pt", "Pt", "O", "O", "O", "O", "Co", "Co", "Co", "Co", "O", "O", "O", "O", "Pt", "Pt", "Pt", "Pt"], "cartesian_positions_angstrom": [[-4.616, 2.671, -15.475], [2.296, 4.006, -15.444], [2.313, 1.342, -15.448], [-0.002, 2.66, -15.444], [0.778, 1.328, -14.532], [3.078, 2.683, -14.534], [0.754, 3.998, -14.533], [-1.539, 2.669, -14.289], [-1.538, 2.67, -12.62], [-1.539, 4.193, -12.018], [-2.856, 1.907, -12.018], [-0.219, 1.911, -12.017], [-3.064, 1.787, -10.381], [-1.537, 4.43, -10.381], [-0.012, 1.786, -10.38], [0.015, 3.564, -9.764], [3.077, 3.54, -9.764], [1.526, 0.899, -9.764], [3.077, 3.546, -7.868], [0.007, 3.558, -7.868], [1.532, 0.893, -7.868], [-1.538, 2.666, -7.26], [1.539, 2.666, -7.244], [0.0, 5.33, -7.243], [-1.537, 2.666, -5.354], [0.001, 0.001, -5.348], [1.54, 2.665, -5.348], [1.54, 0.888, -4.722], [-1.538, 0.89, -4.722], [0.0, 3.552, -4.722], [1.538, 0.888, -2.831], [-1.538, 0.888, -2.831], [0.0, 3.553, -2.831], [0.0, 1.776, -2.204], [1.538, 4.441, -2.204], [-1.538, 4.441, -2.204], [0.0, 1.776, -0.317], [1.538, 4.441, -0.317], [-1.538, 4.441, -0.317], [-1.538, 2.664, 0.307], [0.0, 0.0, 0.307], [1.538, 2.664, 0.307], [-1.538, 2.664, 2.2], [0.0, 0.0, 2.2], [1.538, 2.664, 2.2], [0.0, 1.776, 2.831], [1.538, 4.441, 2.831], [-1.538, 4.441, 2.831], [-0.002, 1.775, 4.724], [1.548, 4.428, 4.73], [-1.545, 4.451, 4.732], [1.529, 0.872, 5.325], [-1.519, 0.894, 5.383], [-0.01, 3.56, 5.319], [0.013, 3.543, 7.216], [1.522, 0.892, 7.224], [3.081, 3.546, 7.354], [1.534, 2.654, 7.628], [-1.543, 2.72, 7.856], [0.031, 5.282, 7.947], [-1.696, 3.054, 9.682], [0.334, 4.879, 9.783], [-2.716, 1.91, 10.173], [-0.203, 3.389, 10.207], [2.2, 1.727, 10.369], [-0.154, 0.846, 10.64], [1.04, 1.599, 11.507], [0.953, 2.869, 12.586], [-3.555, 3.144, 12.782], [-1.353, 1.72, 12.923], [-1.287, 4.397, 13.042], [2.449, 3.031, 13.773], [-2.056, 3.082, 13.848], [0.152, 1.71, 13.879], [-0.622, 3.038, 15.918], [1.692, 1.721, 15.922], [1.676, 4.382, 15.851], [3.981, 3.066, 15.879], [-0.599, 3.063, 18.091], [1.701, 1.716, 18.086], [1.687, 4.379, 18.097], [4.011, 3.032, 18.082], [0.933, 3.05, 19.117], [-1.376, 4.382, 19.116], [-1.378, 1.713, 19.098], [-3.686, 3.045, 19.108], [2.472, 3.051, 20.156], [0.162, 4.382, 20.138], [0.16, 1.715, 20.132], [-2.145, 3.046, 20.131], [-2.144, 3.045, 22.272], [0.159, 1.715, 22.273], [0.16, 4.375, 22.278], [2.469, 3.045, 22.319]]}, "structure_relaxed_in_r2scan": {"lattice_angstrom": [[4.615, 2.664, 0.0], [-4.615, 2.664, 0.0], [0.925, 0.38, 39.88]], "species": ["Co", "Co", "Co", "Co", "O", "O", "O", "O", "Si", "O", "O", "O", "Si", "Si", "Si", "C", "C", "C", "Si", "Si", "Si", "C", "C", "C", "Si", "Si", "Si", "C", "C", "C", "Si", "Si", "Si", "C", "C", "C", "Si", "Si", "Si", "C", "C", "C", "Si", "Si", "Si", "C", "C", "C", "Si", "Si", "Si", "C", "C", "C", "Si", "Si", "Si", "C", "C", "C", "Si", "Si", "O", "O", "O", "O", "Si", "O", "O", "O", "O", "Co", "Co", "Co", "Pt", "Pt", "Pt", "Pt", "O", "O", "O", "O", "Co", "Co", "Co", "Co", "O", "O", "O", "O", "Pt", "Pt", "Pt", "Pt"], "cartesian_positions_angstrom": [[-4.616, 2.67, -15.449], [2.296, 3.995, -15.427], [2.307, 1.348, -15.428], [0.01, 2.658, -15.428], [0.78, 1.329, -14.5], [3.075, 2.679, -14.502], [0.758, 3.994, -14.503], [-1.539, 2.667, -14.286], [-1.539, 2.666, -12.61], [-1.538, 4.185, -12.014], [-2.855, 1.907, -12.014], [-0.224, 1.906, -12.015], [-3.065, 1.785, -10.379], [-1.538, 4.428, -10.378], [-0.012, 1.784, -10.379], [0.016, 3.563, -9.764], [3.076, 3.536, -9.764], [1.522, 0.899, -9.764], [3.076, 3.543, -7.872], [0.009, 3.559, -7.872], [1.529, 0.894, -7.872], [-1.538, 2.665, -7.261], [1.538, 2.665, -7.238], [-0.0, 5.33, -7.238], [-1.538, 2.665, -5.358], [0.0, 0.001, -5.349], [1.538, 2.665, -5.349], [1.54, 0.888, -4.72], [-1.538, 0.89, -4.72], [-0.002, 3.553, -4.72], [1.538, 0.888, -2.831], [-1.538, 0.888, -2.831], [0.0, 3.553, -2.831], [0.0, 1.776, -2.204], [1.538, 4.441, -2.204], [-1.538, 4.441, -2.204], [0.0, 1.776, -0.317], [1.538, 4.441, -0.317], [-1.538, 4.441, -0.317], [-1.538, 2.664, 0.307], [0.0, 0.0, 0.307], [1.538, 2.664, 0.307], [-1.538, 2.664, 2.2], [0.0, 0.0, 2.2], [1.538, 2.664, 2.2], [0.0, 1.776, 2.831], [1.538, 4.441, 2.831], [-1.538, 4.441, 2.831], [0.001, 1.773, 4.72], [1.548, 4.427, 4.723], [-1.543, 4.446, 4.725], [1.531, 0.871, 5.324], [-1.52, 0.888, 5.38], [-0.005, 3.556, 5.318], [-0.001, 3.548, 7.207], [1.521, 0.875, 7.218], [3.091, 3.55, 7.338], [1.53, 2.651, 7.628], [-1.544, 2.713, 7.854], [0.027, 5.277, 7.946], [-1.696, 3.04, 9.675], [0.319, 4.89, 9.784], [-2.73, 1.916, 10.169], [-0.211, 3.395, 10.216], [2.188, 1.732, 10.316], [-0.172, 0.864, 10.625], [1.031, 1.629, 11.465], [0.982, 2.883, 12.554], [-3.533, 3.159, 12.724], [-1.34, 1.732, 12.892], [-1.251, 4.402, 13.032], [2.484, 3.035, 13.749], [-2.053, 3.096, 13.807], [0.174, 1.719, 13.833], [-0.619, 3.042, 15.91], [1.699, 1.726, 15.925], [1.698, 4.389, 15.845], [3.986, 3.076, 15.881], [-0.602, 3.061, 18.116], [1.699, 1.719, 18.103], [1.689, 4.383, 18.131], [4.01, 3.041, 18.106], [0.929, 3.049, 19.142], [-1.376, 4.383, 19.134], [-1.376, 1.718, 19.13], [-3.688, 3.052, 19.134], [2.471, 3.052, 20.181], [0.16, 4.383, 20.163], [0.156, 1.718, 20.171], [-2.145, 3.049, 20.16], [-2.152, 3.049, 22.317], [0.154, 1.718, 22.32], [0.156, 4.38, 22.32], [2.464, 3.049, 22.333]]}}], "notes_on_the_results": {"notes": ["the chemical potentials given are in the middle of the range that the two crystals allow; the search could add or remove atoms at those, as if from a reservoir, and the interface energy includes what that gained; had the two crystals been their only source, with pure elements left over, the same cells would give about −2.1 J/m², or less if those elements reacted in turn"]}, "run_times": ["structure search with the learned potential PET-MAD, 2 runs (94 to 218 atoms): 488 to 1,280 s each on 16 vCPUs (AMD EPYC).", "r²SCAN relaxation in our DFT code (94 atoms): 300 s on 16 vCPUs (Intel Xeon).", "r²SCAN single point in our DFT code (94 atoms): 454 s on 16 vCPUs (Intel Xeon)."]}